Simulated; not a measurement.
{"formula": "Mn3V2O8", "space_group": "I-4", "property": "orbital make-up of the electronic states", "method": {"name": "r²SCAN+U (U = 1.7 eV on Mn and 1 eV on V), with Löwdin's projections of the states", "program": "our DFT code", "known_error": "In our tests on eleven compounds of Cr to Ni, VASP's U, which acts on other orbitals than our DFT code's, gave the d states 1 to 9 points more of the valence edge, in one made the lowest empty state another band's, and moved the d states' centre up by up to 0.4 eV and the anion's p down by up to 0.6 in the five where those were compared, while another choice of orbitals often changes a share by 10 to 60% of itself."}, "notes": ["Our DFT code projects the states on free atoms' orbitals, made orthogonal by Löwdin's method, and our own script averages over energy, so counts and shares are approximate.", "A shell's centre is the mean energy of the middle 80% of its filled states, over all its element's atoms, and its marks are the means around their 10% and 90% points. Its count includes its share of the bonds, so a formally empty shell has one too.", "What a shell has below the lowest energy that is counted, as in the 2s bands of N, O and F, is left out, so its count can be short.", "Energies are from the valence-band top, and states are counted down to −12 eV. A shell may have gaps between its marks, so its centre is a mean and needn't be a level. Weight in a distant band can pull a mark far out, and the centre too.", "The U lowers the filled states of the shell that it acts on and raises the empty ones, so these figures depend on its size.", "The shares of the highest filled and the lowest empty state are means over any states that are degenerate with them. Those within 0.3 eV can differ, since a flatter band nearby can outweigh that state.", "The rest of the states lies in shells that aren't named, such as most elements' outer s, or in no orbital, as between the atoms. Most metals' empty p shells aren't projected on, so their neighbours' counts and shares take in part of that weight.", "The remaining notes are on the crystal's structure and ground state.", "In our tests on oxides of divalent Mn or Ni, the gap in r²SCAN with a U was mostly too narrow, by up to 1.8 eV.", "r²SCAN+U can choose the wrong magnetic order, or give one to a crystal that really has none."], "values": {"filled_shells": {"Mn 3d": {"electrons_per_atom": 5.1, "centre_eV": -2.7, "lower_mark_eV": -5.3, "upper_mark_eV": -0.5}, "V 3d": {"electrons_per_atom": 2.9, "centre_eV": -4.7, "lower_mark_eV": -5.9, "upper_mark_eV": -1.9}, "O 2p": {"electrons_per_atom": 5.0, "centre_eV": -3.95, "lower_mark_eV": -5.7, "upper_mark_eV": -1.7}}, "shares_within_0.3_eV_of_the_valence_band_top_percent": {"Mn 3d": 52, "O 2p": 39, "V 3d": 5, "the rest": 4}, "shares_within_0.3_eV_of_the_conduction_band_bottom_percent": {"V 3d": 69, "O 2p": 20, "Mn 3d": 4, "the rest": 6}, "shares_of_the_highest_filled_state_percent": {"Mn 3d": 52, "O 2p": 41, "V 3d": 3, "the rest": 4}, "shares_of_the_lowest_empty_state_percent": {"V 3d": 73, "O 2p": 17, "Mn 3d": 3, "the rest": 7}, "other_spins_edge_below_the_valence_band_top_eV": 0.31, "other_spins_edge_above_the_conduction_band_bottom_eV": 0.11, "top_and_bottom_have_opposite_spins": false}, "structure": {"cell": {"a": 7.005, "c": 19.534}, "sites": [["Mn", "2a", 0, 0, 0], ["Mn", "4e", 0, 0, 0.2726], ["Mn", "4f", 0, 0.5, 0.0246], ["Mn", "8g", 0.2396, 0.245, 0.3733], ["V", "2b", 0, 0, 0.5], ["V", "2c", 0, 0.5, 0.25], ["V", "8g", 0.1504, 0.7529, 0.8759], ["O", "8g", 0.0034, 0.2764, 0.9476], ["O", "8g", 0.0035, 0.199, 0.811], ["O", "8g", 0.043, 0.2727, 0.1009], ["O", "8g", 0.0514, 0.2251, 0.6449], ["O", "8g", 0.0471, 0.2943, 0.2948], ["O", "8g", 0.0536, 0.2047, 0.4553]], "relaxed_in": "r²SCAN+U (U = 1.7 eV on Mn and 1 eV on V)", "starting_structure": "a calculated one from the Materials Project"}, "ground_state": {"method": "r²SCAN+U", "program": "our DFT code", "energy_above_hull_meV_per_atom": 14, "magnetic_order": "ferrimagnetic"}, "notes_on_the_results": {"notes": ["The remaining notes are on the crystal's structure and ground state.", "The crystal lies 14 meV per atom above another structure of this formula, a measured one (COD 1563129) in space group Cmce."]}, "run_times": {"this_property": ["Our DFT code, r²SCAN+U single point with density of states (39 atoms, 4×4×4 k-mesh, 9×9×9 k-mesh for the density of states, spin-polarised): 9.4 min on 16 vCPUs (AMD EPYC)."]}}